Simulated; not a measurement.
{"formula": "MgZnSe2", "space_group": "Pmn2_1", "property": "band gap", "method": {"name": "HSE06, without phonons or spin–orbit coupling, but for the values that name the coupling", "program": "dft", "known_error": "In our tests on 150 semiconductors to which it gave 1 to 4 eV, HSE06 missed the measured gap by 0.3 eV on average, and was up to about 1 eV too narrow in ionic ones."}, "notes": ["The change that spin–orbit coupling makes to the gap is from HSE06 made self-consistent with it.", "In our tests on 16 gaps under 4 eV, HSE06 with the coupling was 0.2 eV narrower than measured on average, and it can be 1 eV narrower in an ionic crystal."], "structure": {"cell": {"a": 4.08, "b": 8.203, "c": 5.783}, "sites": [["Mg", "2a", 0, 0.1315, 0], ["Zn", "2a", 0, 0.6188, 0.004], ["Se", "2a", 0, 0.3832, 0.264], ["Se", "2a", 0, 0.8679, 0.2374]], "relaxed_in": "r²SCAN+rVV10", "starting_structure": "a calculated one from the Alexandria database"}, "values": {"band_gap_eV": 2.98, "gap_type": "direct", "valence_top_at": "Γ", "conduction_bottom_at": "Γ", "least_direct_gap_eV": 2.98, "band_gap_with_spin_orbit_eV": 2.86, "least_direct_gap_with_spin_orbit_eV": 2.86}, "ground_state": {"method": "r²SCAN+rVV10", "program": "dft", "energy_above_hull_meV_per_atom": 25, "band_gap_eV": 2.49, "magnetic_order": "none"}, "run_times": {"this_property": ["HSE06 single point (8 atoms, 64 k-points): 21 s on 16 vCPUs (Intel Xeon).", "r²SCAN+SOC single point with band energies (8 atoms, 36 k-points, with a search for the band edges over many further k-points): 9 s on 16 vCPUs (AMD EPYC).", "HSE06 single point with band energies (8 atoms, 54 k-points, bands at 1 k-point): 18 s on 16 vCPUs (AMD EPYC).", "HSE06+SOC single point (8 atoms, 54 k-points): 74 s on 16 vCPUs (AMD EPYC).", "r²SCAN single point, 2 runs (8 atoms): 10 s (48 k-points) and 13 s (210 k-points) on 4 vCPUs.", "r²SCAN single point with band energies, 2 runs (8 atoms, 48 k-points): 6 s (bands at 4 k-points) and 13 s (bands at 87 k-points) on 4 vCPUs (AMD EPYC).", "Together these used 35 vCPU-minutes."]}}